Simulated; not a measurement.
{"formula": "YMgTl", "space_group": "P-62m", "property": "surface energy and work function", "of": {"face": "(1 0 -1 0)", "terminations": ["Tl, with Y at 0.62 Å beneath it as cut", "Mg, with YMgTl at 1.59 Å beneath it as cut"]}, "method": {"name": "r²SCAN on a slab", "program": "dft", "known_error": "In our r²SCAN tests, work functions were 0.2 eV too low on average and up to 0.7 (37 faces of 16 crystals), and five elements' mean surface energies within 21% of measurement; compounds' are untested."}, "notes": ["The surface stress is rough: in our test on one face of a metal, it went from 0.8 to 1.9 N/m with the mesh and the thickness.", "The cut breaks 17.2 Y–Mg (3.39 to 3.64 Å), 8.6 Mg–Tl (2.91 Å), 8.6 Y–Tl (3.22 to 3.23 Å) and 5.7 Y–Y (3.88 Å) bonds per nm², for the two new faces together.", "The slab's two sides differ, so its energy and stress are their means, and any pair of numbers is in the order of the terminations.", "The slab is bare and stoichiometric. A learned potential (PET-OMat) chose its cut and starting positions, from which r²SCAN relaxed it, with its middle held. A reconstruction may have been missed, and no other thickness was tried.", "The values leave out spin–orbit coupling."], "structure": {"cell": {"a": 7.539, "c": 4.63}, "sites": [["Y", "3f", 0.429, 0, 0], ["Mg", "3g", 0.7571, 0, 0.5], ["Tl", "1a", 0, 0, 0], ["Tl", "2d", "1/3", "2/3", 0.5]], "relaxed_in": "r²SCAN", "starting_structure": "a measured one from the Crystallography Open Database", "slab": {"atoms": 18, "thickness_A": 13.1, "surface_cell": {"a": 4.63, "b": 7.54, "gamma": 90.0}}}, "values": {"mean_surface_energy_J_per_m2": 1.18, "work_function_eV": [3.93, 3.41], "mean_tensile_surface_stress_averaged_over_directions_N_per_m": 0.7, "outer_atoms_move_out_from_slab_middle_A": [{"Tl": 0.01}, {"Mg": -0.2}]}, "ground_state": {"method": "r²SCAN", "program": "dft", "energy_above_hull_meV_per_atom": 0, "magnetic_order": "none"}, "notes_on_the_results": {"notes": ["Another cut of this face gives 1.19 J/m², as the mean of its two sides."]}, "run_times": {"this_property": ["The learned potential PET-OMat, first guess at the structure, which DFT may not use (9 atoms): 9 s on 4 vCPUs (AMD EPYC).", "The learned potential PET-OMat, screening and relaxations of candidate slabs, 3 runs (at most 112 atoms): from 21 s (1 face) to 2.9 min (11 faces) on 16 vCPUs (Intel Xeon), summing to 3.9 min.", "r²SCAN relaxation in a fixed cell, 5 runs (cell with vacuum): from 25 s (18 atoms, 40 k-points, 5 steps) to 5.7 min (72 atoms, 15 k-points, 7 steps) on 16 vCPUs (AMD EPYC), summing to 8.4 min.", "r²SCAN single point, 6 runs: from 22 s (27 atoms, 64 k-points, cell with vacuum) to 3.0 min (72 atoms, 28 k-points, cell with vacuum) on 16 vCPUs (AMD EPYC), summing to 7.0 min.", "r²SCAN single point, 3 runs (9 atoms): from 38 s (896 k-points) to 2.4 min (1,127 k-points) on 4 vCPUs (AMD EPYC), summing to 4.3 min.", "Together these used 5.4 vCPU-hours.", "These runs were for 5 cuts of its faces together."]}}